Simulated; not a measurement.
{"formula": "Nb10Sn3Ge3", "space_group": "Fmm2", "property": "optical response and colour of a metal", "method": {"name": "r²SCAN", "program": "dft", "known_error": "In our tests on 21 metals, its reflectance near 633 nm missed the measured one by 4 percentage points in the median, but by 19 to 28 in copper, TiN and AuAl₂, and in an earlier test by 38 in VN."}, "notes": ["The spectrum is that of independent particles, without local fields or spin–orbit coupling. The free electrons' damping isn't calculated, but taken as 0.1 eV. The transitions between bands are smeared by 0.1 eV, and their lifetimes, which would smooth peaks and dips, are left out.", "A reflectance is a flat surface's at normal incidence, and the colour is that of its mirror reflection in daylight. They and ε are means over polarisations. The film is free-standing and has that mean ε, and the sunlight is AM1.5G. The sphere is far smaller than the wavelength, and a value for a range is a mean over photon energy.", "The lowest plasmon is taken as the first energy at which ε₁ rises through zero with an ε₂ under 2, or under 5 if that zero is sharp. The strongest peak of energy loss can lie far higher. Over 8 eV ε₁ often grazes zero, so the plasmon can be many eV wide, and another zero could have counted. Its energy hasn't been tested against measurement."], "values": {"unscreened_plasma_energy_of_free_electrons_eV": 2.71, "least_unscreened_plasma_energy_over_polarisations_eV": 2.44, "polarisation_of_plasmon_and_onset": "along a", "lowest_plasmon_eV": 19.4, "interband_onset_eV": null, "reflectance_percent": {"450 nm": 50, "550 nm": 53, "633 nm": 55, "650 nm": 56}, "permittivity_at_633_nm": {"ε1": 1.6, "ε2": 23}, "interband_ε2": {"0.5 eV": 71, "0.75 eV": 52, "1 eV": 39, "1.25 eV": 32, "1.5 eV": 28, "2 eV": 23, "3 eV": 15, "5 eV": 9.8}, "colour_CIELAB": {"L*": 78, "a*": 1, "b*": 3, "C*": 3}, "sunlight_absorbed_by_an_opaque_piece_percent": 43, "daylight_through_a_10_nm_film_percent": 21, "width_of_hyperbolic_range_eV": 0.0, "absorption_of_a_small_sphere_in_water_um2_per_um3": {"400 to 700 nm": 13, "700 to 1350 nm": 4.5}, "mean_interband_ε2_from_800_to_2500_nm": 42}, "structure": {"cell": {"a": 5.177, "b": 14.948, "c": 14.825}, "sites": [["Nb", "8c", 0, 0.1031, 0], ["Nb", "8c", 0, 0.1022, 0.3596], ["Nb", "8c", 0, 0.1704, 0.7885], ["Nb", "8c", 0, 0.1767, 0.5749], ["Nb", "8d", 0.2483, 0, 0.6891], ["Sn", "4a", 0, 0, 0.5175], ["Sn", "8c", 0, 0.1692, 0.1813], ["Ge", "4a", 0, 0, 0.8511], ["Ge", "8b", 0.25, 0.25, 0.4303]], "relaxed_in": "r²SCAN", "starting_structure": "a calculated one from the Materials Project"}, "ground_state": {"method": "r²SCAN", "program": "dft", "energy_above_hull_meV_per_atom": 11, "magnetic_order": "none"}, "notes_on_the_results": {"notes": ["The free electrons' plasma energy is 2.71 eV (3.1 along a, 2.6 along b and 2.4 along c). The plasmon is given for light polarised along a, where the crystal conducts best. That polarisation's ε₁ first rises through zero at 1.97 eV, but with an ε₂ of 21 that is too damped to count as a plasmon. The lowest zero that is sharp, or has little loss, is the plasmon at 19.40 eV.", "Up to 8 eV, the mean ε₂ of the transitions between bands has a local peak of 12 at 6.3 eV. For light polarised along a, the ε₂ of the transitions between bands is already over 1 at 0.3 eV, the lowest energy that is looked at, so no onset is given. A clear window, in which it stays under 1 just above the plasmon, is looked for only where the plasmon lies under 5 eV.", "At 633 nm, by axis, ε is −0.13 + 21i along a, 2.9 + 25i along b and 1.9 + 23i along c.", "The absorption of a small sphere of it in water has no strong, clear peak between 0.5 and 5 eV, but rises to 51 μm² per μm³ by 5 eV. The sphere's plasmon needs ε₁ near −3.5 and a small ε₂.", "From 0.56 eV to 1.96 eV, ε₁ is negative for one polarisation and positive for another, and that is the widest of several such stretches. But to count as hyperbolic it has to be larger in size than ε₂ in both, and no such range is 0.05 eV wide. Within that stretch it comes nearest at 1.80 eV, where ε is −3.0 + 24i along a, 6.6 + 26i along b and 3.3 + 26i along c."]}, "run_times": {"this_property": ["r²SCAN single point with independent-particle optics (16 atoms, 192 k-points, 243 bands, k·p interpolation between the k-points): 4.9 min on 4 vCPUs (AMD EPYC)."]}}